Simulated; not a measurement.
{"formula": "SrCa3Mg", "space_group": "Pm-3m", "property": "magnetic moments under pressure", "method": {"name": "r²SCAN, from cells of slightly less and more volume with the shape and atoms relaxed, at 0 K", "program": "dft", "known_error": "In our tests of r²SCAN on three strongly magnetic metals, the net moment's fall with pressure was within 12% of the measured one in two of them, but three times too small in YFe₂, and in 29 crystals whose d ln m/d ln V was 1 or more, another meta-GGA found no magnetic order in half, and typically differed by a factor of two in the rest."}, "caution": "The crystal's structure or ground state is in some doubt; see the notes after the results.", "structure": {"cell": {"a": 8.51}, "sites": [["Sr", "3c", 0, 0.5, 0.5], ["Ca", "1b", 0.5, 0.5, 0.5], ["Ca", "8g", 0.2218, 0.2218, 0.2218], ["Mg", "3d", 0.5, 0, 0]], "relaxed_in": "r²SCAN", "starting_structure": "a calculated one from the Alexandria database"}, "values": {"log_moment_slope_with_log_volume": -2.57, "hydrostatic_bulk_modulus_GPa": 17.9}, "ground_state": {"method": "r²SCAN", "program": "dft", "energy_above_hull_meV_per_atom": 80, "magnetic_order": "ferromagnetic"}, "notes_on_the_results": {"notes": ["With 2% less and more volume (steps of 0.02 in ln V), and the shape and atoms relaxed, in the same magnetic order, the pressure changes by +0.37 and −0.35 GPa, which is a bulk modulus of 17.9 GPa.", "The integral of the spin density's size, which is 0.10 μB per atom, changes by +5.41% when squeezed and by −4.86% when stretched, so d ln m/d ln V is −2.57. The net moment changes by +0.031 and −0.027 μB per formula unit.", "The remaining notes are on the crystal's structure and ground state.", "DFT often gives a metal weak moments that the real one lacks, so this one's may not be real."]}, "run_times": {"this_property": ["r²SCAN relaxation in a fixed cell, 3 runs (15 atoms, 128 k-points, spin-polarised, 3 steps): 22 to 60 s each on 16 vCPUs, summing to 1.9 min."]}}